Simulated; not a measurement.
{"fragment": "H2O", "formula": "H2O", "face": "Ir(211)", "about": "Part of a network of reactions for the thermal atomic layer deposition of Ir on itself. The slab was cut from the crystal at rev-vdW-DF2's lattice (a = 3.859 Å), and is 8.5 Å thick, with its lowest 50% of atoms held. It has (111) terraces three atoms wide, between (100) steps. In rev-vdW-DF2's tests of this slab with Cl, CO and an adatom, a finer k-mesh than the energies' moved an energy of adsorption by up to 0.008 eV (0.4%), a wider cell (where the site was the same) by 0.009 eV (0.5%), and more held layers by 0.02 eV (1.2%), where the percentages are of those energies' mean size.", "method": "Plane-wave PAW DFT. rev-vdW-DF2 made the structures and vibrations, from starts that learned potentials proposed, and r²SCAN+rVV10, optB88-vdW and RPBE are single points on those structures. optB88-vdW is close kin to rev-vdW-DF2, so their agreement shows little, and RPBE has no dispersion, so it binds large fragments too weakly. A star marks what is adsorbed. Each fragment is alone in its cell on a clean face, where a film that grows is crowded and rough. Energies are electronic, with no zero-point energy unless they say so. The slab is Ir72, with its lowest 36 atoms held, in a cell of 1.09 nm² by 25 Å, with a dipole correction. Its k-mesh is 2×2 shifted for structures and 3×3 shifted for energies, which are extrapolated from a Gaussian smearing of 0.2 eV. Each energy had a search for lower electronic states. rev-vdW-DF2's also tested for a magnet, and the other methods have spin only where it found one. Free molecules and solids were relaxed in rev-vdW-DF2 too, in cells and meshes of their own, and each method has one cutoff for them and the slab. Atoms count as bonded within 1.22 times the sum of their covalent radii plus 0.1 Å, and hollows of different stacking aren't told apart. Wavenumbers are with the slab held still, so by the reduced mass the stretch of a bond to one of its atoms is too low, by up to about half where that atom is much the lighter.", "search": "The learned potential PET-MAD relaxed 32 starts, which were made by docking it at random sites. It then tried 16 changes to the lowest. Another learned potential relaxed 96 more starts. DFT relaxed 4 of the proposed structures.", "known_errors": ["Against 9 binding energies of H, O and small molecules on Ru, Rh and Ir, derived from measurements, the mean absolute error was 0.33 eV (29% of the mean size) in rev-vdW-DF2, 0.49 (43%) in r²SCAN+rVV10, 0.33 (29%) in optB88-vdW and 0.29 (25%) in RPBE. In rev-vdW-DF2, all of them were too strong. RPBE's error is mostly that of NH₃ and two alkanes, which it binds too weakly or not at all. In rev-vdW-DF2, 7 differences between them of over 0.2 eV (0.61 on average) were 25% off, and 100% had the right sign. So rev-vdW-DF2 missed our pass mark (0.2 eV and 25%, with differences under 50% off and 85% right in sign). Trends between faces are barely tested. No measured case had a halogen, a precursor or a large ligand, or was on Mo or a compound.", "A random 75 early fragments were searched again, about three times as hard and from another seed. In rev-vdW-DF2 that found a state over 0.1 eV lower (3% of a mean formation energy) in 6 of them, by at most 0.8 eV. The larger ones among them had had about 50 to 65 starts on PET-MAD, where later ones have 112."], "adsorption_energy_eV": {"reaction": "H2O(g) → H2O*", "rev-vdW-DF2": -0.72, "r²SCAN+rVV10": -0.9, "optB88-vdW": -0.71, "RPBE": -0.29, "range": "0.61 eV, 93% of their mean size (0.19 eV without RPBE)", "signs": "agree"}, "desorption": {"about": "Whole, by detailed balance with an ideal gas, assuming that every collision sticks with no barrier, on 15 sites a nm². It may react sooner. The adsorbate's atoms vibrate harmonically on a rigid slab, with imaginary modes and those under 50 cm⁻¹ raised to that, which understates the entropy of what is loosely bound.", "°C": [200, 300, 400], "rev-vdW-DF2_zero_point_change_on_adsorbing_eV": 0.08, "free_energy_of_adsorption_at_10_Pa_eV": {"rev-vdW-DF2": [0.33, 0.54, 0.74], "r²SCAN+rVV10": [0.16, 0.36, 0.56], "optB88-vdW": [0.35, 0.55, 0.75], "RPBE": [0.77, 0.97, 1.17]}, "log10_rate_constant_per_s": {"rev-vdW-DF2": [7.8, 9.0, 9.7], "r²SCAN+rVV10": [5.9, 7.4, 8.4], "optB88-vdW": [8.0, 9.1, 9.8], "RPBE": [12.4, 12.8, 13.0], "range": [6.5, 5.4, 4.6], "range_without_RPBE": [2.1, 1.7, 1.4]}}, "in_rev-vdW-DF2": {"bonded": "O to 1 Ir", "bonds_to_the_slab_Å": {"O1–Ir(s)": [2.25]}, "own_bonds_Å": {"O1–H2": 0.98, "O1–H3": 0.98}, "bader_charge_e": 0.1, "bader_charges_e": {"O1": -1.07, "H2": 0.58, "H3": 0.58}, "work_function_eV": {"clean": 5.53, "with_it": 5.21}, "d_band_centre_of_the_bonded_atoms_when_clean_eV": -1.9, "largest_move_of_a_slab_atom_Å": 0.06, "wavenumbers_cm-1": "46 76 87 264 619 629 1546 3505 3585", "poses_and_their_eV_above_it_on_the_structures_mesh": [["O to 1 Ir", 0.0], ["O to 1 Ir", 0.06]], "structure_Å": "O1 0.00 0.00 1.85; H2 -0.19 0.95 1.66; H3 0.97 -0.09 1.72; Ir(s) -0.85 -1.04 0.05"}, "run_times": ["a search for a fragment's poses with the learned potential PET-MAD (75 atoms): 208 s on 16 vCPUs (AMD EPYC).", "relaxations with a learned potential, and not DFT (75 atoms): 10 s on one shared H100.", "rev-vdW-DF2 relaxation of a slab, 5 runs (72 to 75 atoms): 37 to 1,444 s each on 16 vCPUs (AMD EPYC, Intel Xeon).", "rev-vdW-DF2 single point on a slab, with a search for lower electronic states, 3 runs (72 to 75 atoms): 23 to 423 s each on 16 vCPUs (AMD EPYC).", "r²SCAN+rVV10 single point on a slab, with a search for lower electronic states, 2 runs (72 to 75 atoms): 120 to 161 s each on 16 vCPUs (AMD EPYC).", "optB88-vdW single point on a slab, with a search for lower electronic states, 2 runs (72 to 75 atoms): 48 to 65 s each on 16 vCPUs (AMD EPYC).", "RPBE single point on a slab, with a search for lower electronic states, 2 runs (72 to 75 atoms): 37 to 39 s each on 16 vCPUs (AMD EPYC).", "rev-vdW-DF2 force constants of an adsorbate by finite differences in the DFT code (75 atoms): 344 s on 16 vCPUs (AMD EPYC)."]}